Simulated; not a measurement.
{"formula": "La3Rh7B2", "space_group": "I4/mmm", "property": "plasma frequency and Fermi velocity", "method": {"name": "r²SCAN", "program": "The DFT code and BoltzTraP2 26.3.1", "known_error": "In our tests on 28 metals, its plasma frequencies missed the measured ones by 13% in the median and were mostly too high, most of all in the magnets Fe and FeSn, at 1.7 and 2.6 times the measured."}, "notes": ["BoltzTraP2 interpolated the bands from 244 irreducible k-points. The sums over the Fermi surface are at 300 K, without spin–orbit coupling. The plasma frequency is Drude's, unscreened. All electrons are taken to have one mean free path λ, which isn't calculated. Correlations that make electrons heavier are left out.", "These are the figures of the magnetic order that is given, and can change much with that order."], "caution": "The crystal's structure or ground state is in some doubt; see the notes after the results.", "structure": {"cell": {"a": 4.272, "c": 22.27}, "sites": [["La", "2a", 0, 0, 0], ["La", "4e", 0, 0, 0.1958], ["Rh", "2b", 0, 0, 0.5], ["Rh", "4e", 0, 0, 0.3141], ["Rh", "8g", 0, 0.5, 0.0983], ["B", "4e", 0, 0, 0.4063]], "relaxed_in": "r²SCAN", "starting_structure": "a calculated one from the Alexandria database"}, "values": {"plasma_frequency_eV": 2.79, "rms_fermi_velocity_1e5_m_per_s": 2.68, "resistivity_times_mean_free_path_1e-16_ohm_m2": 19.6, "lowest_plasma_frequency_eV": 1.21, "highest_plasma_frequency_eV": 3.3, "resistivity_times_mean_free_path_along_best_axis_1e-16_ohm_m2": 14.1, "resistivity_times_mean_free_path_along_worst_axis_1e-16_ohm_m2": 91.8, "spin_polarisation_of_current_percent": -8}, "ground_state": {"method": "r²SCAN", "program": "dft", "energy_above_hull_meV_per_atom": 72, "magnetic_order": "ferromagnetic", "kind_of_order_is_decided_in_this_method": false}, "notes_on_the_results": {"notes": ["The plasma frequency is 3.30 eV in the ab plane and 1.21 along c, with a root mean square of 2.79.", "The resistivity times λ is 14.1 × 10⁻¹⁶ Ω m² in the ab plane and 91.8 along c, with a harmonic mean of 19.6.", "The mean plasma frequency is 1.89 eV for the majority spin and 2.05 eV for the minority spin, which add in squares. In these sums the two spins have 0.31 and 0.40 states per eV and atom, with root-mean-square velocities of 2.75 and 2.62 × 10⁵ m/s. With one relaxation time, the current's spin polarisation is 8%, in favour of the minority spin.", "The remaining notes are on the crystal's structure and ground state.", "The magnetic order is undecided, since the lowest states are too close to rank with confidence. DFT often gives a metal weak moments that the real one lacks, so this one's may not be real."]}, "run_times": {"this_property": ["r²SCAN single point with band energies, 5 runs (12 atoms, 512 k-points, spin-polarised): from 13 s (bands at 60 k-points) to 34 s (bands at 320 k-points) on 16 vCPUs, summing to 2.1 min.", "BoltzTraP2, band interpolation and Boltzmann transport, 3 runs (12 atoms, 14 bands): from 3 s (60 irreducible k-points) to 4 s (244 irreducible k-points) on 4 vCPUs (AMD EPYC), summing to 10 s.", "Together these used 34 vCPU-minutes."]}}